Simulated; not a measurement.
{"formula": "ZnP3O9", "space_group": "Cc", "property": "magnetic moments under pressure", "method": {"name": "r²SCAN, from cells of slightly less and more volume with the shape and atoms relaxed, at 0 K", "program": "dft", "known_error": "In our tests of r²SCAN on three strongly magnetic metals, the net moment's fall with pressure was within 12% of the measured one in two of them, but three times too small in YFe₂, and in 29 crystals whose d ln m/d ln V was 1 or more, another meta-GGA found no magnetic order in half, and typically differed by a factor of two in the rest."}, "notes": ["The remaining notes are on the crystal's structure and ground state.", "r²SCAN can give a metal moments that are too large, or that the real one lacks, and can choose the wrong order."], "caution": "The crystal's structure or ground state is in some doubt; see the notes after the results.", "values": {"log_moment_slope_with_log_volume": 0.09, "hydrostatic_bulk_modulus_GPa": 39.8}, "structure": {"cell": {"a": 13.198, "b": 6.543, "c": 9.442, "beta": 127.51}, "sites": [["Zn", "4a", 0, 0.2331, 0], ["P", "4a", 0.1394, 0.4147, 0.825], ["P", "4a", 0.2567, 0.0624, 0.7701], ["P", "4a", 0.3579, 0.3951, 0.6727], ["O", "4a", 0.0363, 0.3422, 0.8331], ["O", "4a", 0.096, 0.4877, 0.1527], ["O", "4a", 0.1347, 0.0073, 0.1012], ["O", "4a", 0.2273, 0.4248, 0.4787], ["O", "4a", 0.2359, 0.2346, 0.8709], ["O", "4a", 0.3379, 0.1748, 0.7206], ["O", "4a", 0.3402, 0.0935, 0.4083], ["O", "4a", 0.3644, 0.4504, 0.2943], ["O", "4a", 0.4698, 0.3875, 0.6708]], "relaxed_in": "r²SCAN", "starting_structure": "a calculated one from the Alexandria database"}, "ground_state": {"method": "r²SCAN", "program": "dft", "energy_above_hull_meV_per_atom": 98, "magnetic_order": "ferromagnetic"}, "notes_on_the_results": {"notes": ["With 2% less and more volume (steps of 0.02 in ln V), and the shape and atoms relaxed, in the same magnetic order, the pressure changes by +0.83 and −0.76 GPa, which is a bulk modulus of 39.8 GPa. Each 1% of volume changes a by 0.33%, b by 0.20% and c by 0.30%, and the angles too.", "The integral of the spin density's size, which is 0.09 μB per atom, changes by −0.18% when squeezed and by +0.19% when stretched, so d ln m/d ln V is 0.09. The net moment doesn't change.", "The remaining notes are on the crystal's structure and ground state.", "The ground state's Fermi level lies about 0.3 eV below a gap of about 5.8 eV, with 2 holes between them for every 26 atoms. The crystal's carriers and moments are those of holes in its anions' p bands. A functional without exact exchange spreads such holes too far, and so can a hybrid on the same symmetric structure. A real crystal would probably trap them, on single anions or in bonds between two, and not be a magnetic metal."]}, "run_times": {"this_property": ["r²SCAN relaxation in a fixed cell, 9 runs (26 atoms, 288 k-points, spin-polarised): from 70 s (3 steps) to 6.7 min (8 steps) on 16 vCPUs, summing to 40 min."]}}